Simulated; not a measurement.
{"case": "N in place of Ge or Si at the interface of Si₀.₅Ge₀.₅ on Si(111)", "method": "The results below are calculated by density functional theory, and not measured. Each follows the name of its functional. The learned potential PET-MAD relaxed 275 starting structures. From its lowest, undistorted sites and displacements of the best, r²SCAN in our DFT code (PAW, 500 eV, Gaussian smearing of 0.1 eV) relaxed 48 to 0.02 eV/Å on a shifted 3×3 k-mesh, and gave the listed sites' values on 9×9. The cell keeps the clean superlattice's size. HSE06, also in our DFT code, ran on the whole cell at r²SCAN's structures. Its value is its difference from r²SCAN on 3×3, added to r²SCAN's. Taking that on 2×2 instead moves the energies and shifts that are given by up to 0.04 eV. Band edges are the bulk crystal's in the same functional, placed in the cell by the potential at its atoms. A site has spin only where a moment is given, but HSE06 also allows it on the others that have no wide gap. Nothing has spin–orbit coupling.", "check_against_measurements": "Eight partition energies, of B, P and As between Si or Ge and SiGe and of Be and Zn at junctions on GaAs and InP, were compared with values worked out from measured concentrations, after scaling to the measured alloy where that differed. r²SCAN had the preferred side right in all eight and missed them by 0.05 eV (root mean square), and HSE06 by 0.07 eV, against 0.12 eV for guessing no preference. Arsenic was tested only against Ge, and the values on Si are means over two ordered alloys, of which that with 25% Ge gave P no preference. No measurement tested the segregation energies to the interface itself, the shifts, the offsets, any interstitial, any other dopant or host, or any other sort of junction.", "numerical_checks": "In 13 cases at such junctions, r²SCAN single points in VASP came within 0.02 eV of our DFT code's for one segregation energy each and any shift, and a finer k-mesh moved those by up to 0.02 eV. A longer search found no lower site for that energy. In eight more, with Li, Na, Cu, Br, Tl, Pb, Sc and Cd, r²SCAN in VASP came within 0.03 eV.", "limits": "This is one ordered interface at 0 K, with one dopant atom in each cell. It has no steps, dislocations, vacancies, clusters or second phases, which can dominate a real sample, and nothing tests whether so much of the dopant would dissolve.", "interface": "Calculated figures here are r²SCAN's, unless another method is named. The cell is a coherent (111) superlattice of 28 Å of Si and 29 Å of Si₀.₅Ge₀.₅, in the diamond structure, at r²SCAN's lattice constant of Si (a = 5.444 Å). The Si₀.₅Ge₀.₅ is compressed by 1.9% in the plane. The Si₀.₅Ge₀.₅ is an ordered stand-in for the random alloy, in which every atom has two Ge and two Si neighbours. The interfaces lie between bilayers. The atoms and the period were relaxed in r²SCAN from the ideal lattice's sites. No intermixed or stepped interface was tried, and there are no dislocations.", "definitions": "The segregation energy is that of the cell with N on the lowest site found at the interface, less that with it on the lowest found in one side's interior, both in place of Ge or Si. It is negative where the dopant prefers the interface, which reaches from about 4.5 Å under the boundary to 3.2 Å over it. The boundary is the height at which Si, below, meets Si₀.₅Ge₀.₅. The energies in sites count from that lowest site at the interface. Every cell is neutral and has one dopant, so in an interior too the dopants form a sheet. Its carriers can pass to the other side, 1 to 2 nm away, so that reference isn't a bulk crystal's at a set Fermi level. The shift is the rise that the dopant gives to the bands of Si₀.₅Ge₀.₅ against those of Si, from the electrostatic potential at each side's deep atoms, followed along its slope to the boundary. Only one of the cell's two interfaces is doped. An offset is the edge of Si₀.₅Ge₀.₅ less that of Si. N was also tried as an interstitial, with DFT only where the potential put that near the lowest. Sites that replace different atoms are compared at the chemical potentials that the crystals Si and SiGe set.", "warnings": ["There is no value at a lower density, so how far the results are from a lone dopant's is untested.", "The alloy is one ordered arrangement. In r²SCAN two such alloys on Si departed from a steady trend with Ge by about 0.1 eV in the conduction offset and 0.06 eV in donors' energies, so smaller values needn't have a random alloy's sign.", "Some of these results are doubtful; see the notes after them."], "dopant_density_in_1e14_per_cm2": 1.95, "segregation_energy_eV": {"from the interior of Si": {"r2SCAN": -0.17, "HSE06": -0.18}, "from the interior of Si₀.₅Ge₀.₅": {"r2SCAN": -0.26, "HSE06": -0.3}}, "band_offset_shift_eV": {"r2SCAN": null, "HSE06": null}, "lowest_site_at_the_interface": {"relaxed_in": "r2SCAN", "place": "the first atomic layer of Si₀.₅Ge₀.₅", "sort": "in place of Ge", "height_over_the_boundary_A": 1.0, "neighbours": "3 Si at 1.83 to 1.86 Å", "replaces_atom": 76, "moved_off_that_site_A": 0.5, "moment_muB": {"r2SCAN": 0.7}}, "partition_energy_eV": {"inside Si₀.₅Ge₀.₅ less inside Si": {"r2SCAN": 0.08, "HSE06": 0.13}}, "band_offsets_eV": {"r2SCAN": {"clean": {"valence": 0.41, "conduction": 0.07}}, "HSE06": {"clean": {"valence": 0.45, "conduction": 0.04}}}, "over_all_sorts_of_site_in_r2SCAN": {"lowest_sort": {"at the interface": "as an interstitial", "inside Si": "in place of Si", "inside Si₀.₅Ge₀.₅": "as an interstitial"}, "segregation_energy_eV": {"from the interior of Si": -0.35, "from the interior of Si₀.₅Ge₀.₅": 0.11}, "band_offset_shift_eV": 0.03}, "sites": [{"relaxed_in": "r2SCAN", "place": "the interior of Si", "sort": "as an interstitial", "height_over_the_boundary_A": -15.7, "neighbours": "2 Si at 1.63 to 1.64 Å", "counts_as_the_interface": false, "energy_eV": {"r2SCAN": 0.25}}, {"relaxed_in": "r2SCAN", "place": "the interior of Si", "sort": "in place of Si", "height_over_the_boundary_A": -14.7, "neighbours": "3 Si at 1.82 to 1.86 Å", "replaces_atom": 33, "moved_off_that_site_A": 0.5, "moment_muB": {"r2SCAN": 0.9}, "counts_as_the_interface": false, "energy_eV": {"r2SCAN": 0.17, "HSE06": 0.18}}, {"relaxed_in": "r2SCAN", "place": "the sixth atomic layer of Si", "sort": "in place of Si", "height_over_the_boundary_A": -8.4, "neighbours": "3 Si at 1.82 to 1.86 Å", "replaces_atom": 49, "moved_off_that_site_A": 0.5, "moment_muB": {"r2SCAN": 0.9}, "counts_as_the_interface": false, "energy_eV": {"r2SCAN": 0.17}}, {"relaxed_in": "r2SCAN", "place": "the third atomic layer of Si", "sort": "in place of Si", "height_over_the_boundary_A": -4.2, "neighbours": "3 Si at 1.82 to 1.86 Å", "replaces_atom": 64, "moved_off_that_site_A": 0.5, "moment_muB": {"r2SCAN": 0.9}, "counts_as_the_interface": true, "energy_eV": {"r2SCAN": 0.13}, "band_offset_shift_eV": {"r2SCAN": null}}, {"relaxed_in": "r2SCAN", "place": "the interface", "sort": "as an interstitial", "height_over_the_boundary_A": -2.6, "neighbours": "3 Si at 1.72 to 1.76 Å", "largest_move_of_another_atom_A": 0.7, "counts_as_the_interface": true, "energy_eV": {"r2SCAN": -0.17}, "band_offset_shift_eV": {"r2SCAN": null}}, {"relaxed_in": "r2SCAN", "place": "the second atomic layer of Si", "sort": "in place of Si", "height_over_the_boundary_A": -2.2, "neighbours": "3 Si at 1.82 to 1.85 Å", "replaces_atom": 68, "moved_off_that_site_A": 0.5, "moment_muB": {"r2SCAN": 0.9}, "counts_as_the_interface": true, "energy_eV": {"r2SCAN": 0.06}, "band_offset_shift_eV": {"r2SCAN": null}}, {"relaxed_in": "r2SCAN", "place": "the second atomic layer of Si", "sort": "in place of Si", "height_over_the_boundary_A": -2.2, "neighbours": "3 Si at 1.82 to 1.86 Å", "replaces_atom": 68, "moved_off_that_site_A": 0.5, "moment_muB": {"r2SCAN": 0.9}, "counts_as_the_interface": true, "energy_eV": {"r2SCAN": 0.09}, "band_offset_shift_eV": {"r2SCAN": null}}, {"relaxed_in": "r2SCAN", "place": "the first atomic layer of Si", "sort": "in place of Si", "height_over_the_boundary_A": -1.0, "neighbours": "3 Si at 1.82 to 1.86 Å", "replaces_atom": 70, "moved_off_that_site_A": 0.5, "moment_muB": {"r2SCAN": 0.9}, "counts_as_the_interface": true, "energy_eV": {"r2SCAN": 0.17}, "band_offset_shift_eV": {"r2SCAN": null}}, {"relaxed_in": "r2SCAN", "place": "the interface", "sort": "as an interstitial", "height_over_the_boundary_A": 0.4, "neighbours": "3 Si at 1.71 to 1.80 Å", "moment_muB": {"r2SCAN": 1.0}, "counts_as_the_interface": true, "energy_eV": {"r2SCAN": -0.18, "HSE06": -0.2}, "band_offset_shift_eV": {"r2SCAN": 0.03, "HSE06": 0.05}}, {"relaxed_in": "r2SCAN", "place": "the first atomic layer of Si₀.₅Ge₀.₅", "sort": "in place of Si", "height_over_the_boundary_A": 1.0, "neighbours": "3 Si at 1.83 to 1.85 Å", "replaces_atom": 74, "moved_off_that_site_A": 0.5, "moment_muB": {"r2SCAN": 0.8}, "counts_as_the_interface": true, "energy_eV": {"r2SCAN": 0.01, "HSE06": 0.01}, "band_offset_shift_eV": {"r2SCAN": null, "HSE06": null}}, {"relaxed_in": "r2SCAN", "place": "the first atomic layer of Si₀.₅Ge₀.₅", "sort": "in place of Ge", "height_over_the_boundary_A": 1.0, "neighbours": "3 Si at 1.83 to 1.86 Å", "replaces_atom": 76, "moved_off_that_site_A": 0.5, "moment_muB": {"r2SCAN": 0.7}, "counts_as_the_interface": true, "energy_eV": {"r2SCAN": 0.0, "HSE06": 0.0}, "band_offset_shift_eV": {"r2SCAN": null, "HSE06": null}}, {"relaxed_in": "r2SCAN", "place": "the first atomic layer of Si₀.₅Ge₀.₅", "sort": "in place of Ge", "height_over_the_boundary_A": 1.1, "neighbours": "2 Si at 1.84 Å and 1 Ge at 2.12 Å", "replaces_atom": 75, "counts_as_the_interface": true, "energy_eV": {"r2SCAN": 0.19}, "band_offset_shift_eV": {"r2SCAN": null}}, {"relaxed_in": "r2SCAN", "place": "the interior of Si₀.₅Ge₀.₅", "sort": "in place of Ge", "height_over_the_boundary_A": 14.0, "neighbours": "2 Si at 1.83 to 1.84 Å and 1 Ge at 2.15 Å", "replaces_atom": 106, "counts_as_the_interface": false, "energy_eV": {"r2SCAN": 0.27}}, {"relaxed_in": "r2SCAN", "place": "the interior of Si₀.₅Ge₀.₅", "sort": "in place of Ge", "height_over_the_boundary_A": 14.0, "neighbours": "2 Si at 1.83 to 1.84 Å and 1 Ge at 2.13 Å", "replaces_atom": 106, "counts_as_the_interface": false, "energy_eV": {"r2SCAN": 0.26, "HSE06": 0.3}}, {"relaxed_in": "r2SCAN", "place": "the interior of Si₀.₅Ge₀.₅", "sort": "as an interstitial", "height_over_the_boundary_A": 16.1, "neighbours": "2 Si at 1.62 to 1.63 Å", "counts_as_the_interface": false, "energy_eV": {"r2SCAN": -0.29}}], "change_in_an_electrons_potential_energy": {"about": "In r²SCAN, with the dopant on that lowest site: the median over the other atoms in slices of 4 Å, against the deep atoms of Si.", "height_over_the_boundary_A": [-27, -22, -17, -14, -10, -6, -2, 2, 6, 10, 15, 18, 22, 26], "eV": [-0.05, -0.03, -0.01, 0.0, 0.02, 0.05, 0.12, -0.06, -0.02, -0.05, -0.07, -0.07, -0.07, -0.06]}, "why_null": ["For r²SCAN's shift, HSE06's shift and a shift in sites: the doped cell has a partly filled band or bent bands, so that the shift depends on where it's read."], "structures": {"about": "Cartesian positions in Å, both relaxed in r²SCAN. The doped one has the lowest site at the interface, and began from PET-MAD's relaxed structure. Atoms count from 1.", "cell": [[7.6995, 0.0, 0.0], [-3.8497, 6.668, 0.0], [0.0, 0.0, 57.3353]], "boundary_z": 27.82, "clean": ["Si 3.849 0.006 0.681", "Si -1.934 3.334 0.719", "Si 1.935 3.334 0.684", "Si 0.000 -0.005 0.722", "Si 0.005 2.226 1.476", "Si -1.918 5.559 1.490", "Si 1.918 5.554 1.479", "Si 3.846 2.219 1.494", "Si 0.002 2.225 3.837", "Si -1.921 5.558 3.847", "Si 1.920 5.555 3.838", "Si 3.847 2.220 3.849", "Si 1.923 1.111 4.634", "Si 5.777 1.110 4.624", "Si 3.849 4.446 4.624", "Si 0.001 4.444 4.634", "Si 1.923 1.111 6.990", "Si 5.776 1.111 6.983", "Si 3.849 4.446 6.983", "Si 0.000 4.444 6.989", "Si 3.850 0.000 7.771", "Si -1.926 3.333 7.771", "Si 1.926 3.334 7.774", "Si -0.001 -0.001 7.773", "Si 3.849 0.000 10.129", "Si -1.926 3.333 10.129", "Si 1.925 3.334 10.131", "Si -0.001 -0.001 10.130", "Si -0.001 2.222 10.915", "Si -1.925 5.556 10.915", "Si 1.924 5.556 10.916", "Si 3.849 2.222 10.916", "Si -0.001 2.222 13.273", "Si -1.926 5.556 13.273", "Si 1.924 5.556 13.273", "Si 3.849 2.222 13.273", "Si 1.924 1.111 14.059", "Si 5.774 1.111 14.059", "Si 3.849 4.445 14.059", "Si -0.001 4.445 14.059", "Si 1.924 1.111 16.417", "Si 5.773 1.111 16.415", "Si 3.848 4.445 16.417", "Si -0.001 4.445 16.416", "Si 3.849 -0.001 17.203", "Si -1.925 3.333 17.201", "Si 1.923 3.334 17.203", "Si -0.002 0.000 17.202", "Si 3.849 -0.001 19.561", "Si -1.926 3.333 19.558", "Si 1.922 3.334 19.561", "Si -0.003 0.000 19.558", "Si -0.002 2.221 20.348", "Si -1.928 5.556 20.342", "Si 1.925 5.556 20.349", "Si 3.849 2.223 20.343", "Si -0.003 2.221 22.707", "Si -1.929 5.556 22.698", "Si 1.925 5.557 22.708", "Si 3.849 2.224 22.698", "Si 1.928 1.109 23.485", "Si 5.769 1.112 23.493", "Si 3.851 4.442 23.494", "Si -0.004 4.447 23.483", "Si 1.929 1.109 25.842", "Si 5.766 1.114 25.853", "Si 3.852 4.442 25.856", "Si -0.006 4.449 25.838", "Si 3.848 -0.005 26.650", "Si -1.917 3.334 26.647", "Si 1.914 3.334 26.613", "Si -0.001 0.005 26.610", "Si 3.831 -0.016 29.013", "Si -1.897 3.345 29.009", "Ge 1.891 3.325 29.007", "Ge 0.019 0.018 29.002", "Si -0.025 2.229 29.863", "Si -1.913 5.544 29.814", "Ge 1.910 5.573 29.867", "Ge 3.872 2.216 29.812", "Si -0.023 2.210 32.226", "Ge -1.953 5.546 32.211", "Si 1.948 5.569 32.261", "Ge 3.871 2.238 32.247", "Ge 1.904 1.124 33.081", "Si 5.791 1.102 33.052", "Si 3.832 4.455 33.085", "Ge 0.017 4.436 33.043", "Si 1.944 1.122 35.480", "Ge 5.750 1.103 35.447", "Si 3.831 4.435 35.451", "Ge 0.018 4.459 35.477", "Si 3.830 0.011 36.308", "Ge -1.947 3.348 36.316", "Si 1.943 3.324 36.272", "Ge 0.019 -0.010 36.275", "Si 3.829 -0.010 38.675", "Si -1.906 3.345 38.712", "Ge 1.901 3.325 38.669", "Ge 0.019 0.013 38.708", "Si -0.018 2.234 39.535", "Si -1.905 5.547 39.502", "Ge 1.901 5.570 39.541", "Ge 3.868 2.212 39.504", "Si -0.020 2.213 41.903", "Ge -1.947 5.548 41.898", "Si 1.943 5.567 41.938", "Ge 3.868 2.235 41.936", "Ge 1.901 1.125 42.769", "Si 5.795 1.101 42.729", "Si 3.832 4.457 42.762", "Ge 0.018 4.434 42.732", "Si 1.943 1.122 45.165", "Ge 5.753 1.102 45.126", "Si 3.831 4.436 45.129", "Ge 0.019 4.457 45.165", "Si 3.831 0.012 45.989", "Ge -1.949 3.347 45.998", "Si 1.946 3.323 45.955", "Ge 0.019 -0.012 45.961", "Si 3.830 -0.009 48.356", "Si -1.907 3.344 48.395", "Ge 1.905 3.324 48.351", "Ge 0.020 0.011 48.393", "Si -0.016 2.235 49.214", "Si -1.903 5.546 49.187", "Ge 1.900 5.569 49.220", "Ge 3.868 2.210 49.191", "Si -0.018 2.214 51.580", "Ge -1.943 5.547 51.586", "Si 1.942 5.566 51.615", "Ge 3.868 2.233 51.625", "Ge 1.897 1.125 52.456", "Si 5.800 1.098 52.406", "Si 3.830 4.459 52.439", "Ge 0.023 4.431 52.422", "Si 1.938 1.123 54.853", "Ge 5.762 1.098 54.800", "Si 3.825 4.440 54.803", "Ge 0.024 4.452 54.857", "Si 3.834 0.016 55.653", "Ge -1.958 3.345 55.661", "Si 1.955 3.322 55.658", "Ge 0.020 -0.018 55.666"], "doped": ["Si 3.858 0.010 0.671", "Si -1.925 3.338 0.709", "Si 1.944 3.338 0.674", "Si 0.009 -0.001 0.713", "Si 0.015 2.231 1.473", "Si -1.908 5.564 1.488", "Si 1.929 5.559 1.476", "Si 3.857 2.224 1.492", "Si 0.023 2.236 3.842", "Si -1.900 5.569 3.851", "Si 1.941 5.566 3.843", "Si 3.868 2.231 3.854", "Si 1.945 1.123 4.645", "Si 5.800 1.122 4.636", "Si 3.872 4.458 4.636", "Si 0.023 4.455 4.644", "Si 1.955 1.129 7.008", "Si 5.809 1.128 7.002", "Si 3.881 4.464 7.002", "Si 0.033 4.462 7.006", "Si 3.884 0.018 7.795", "Si -1.891 3.351 7.795", "Si 1.959 3.352 7.798", "Si 0.033 0.017 7.801", "Si 3.894 0.023 10.160", "Si -1.881 3.358 10.160", "Si 1.969 3.358 10.161", "Si 0.044 0.023 10.166", "Si 0.045 2.248 10.956", "Si -1.878 5.580 10.956", "Si 1.969 5.580 10.955", "Si 3.895 2.247 10.951", "Si 0.055 2.255 13.321", "Si -1.868 5.586 13.322", "Si 1.978 5.586 13.319", "Si 3.904 2.253 13.314", "Si 1.983 1.143 14.110", "Si 5.830 1.142 14.107", "Si 3.906 4.475 14.108", "Si 0.058 4.477 14.123", "Si 1.993 1.149 16.474", "Si 5.838 1.149 16.469", "Si 3.915 4.480 16.470", "Si 0.069 4.483 16.492", "Si 3.918 0.045 17.278", "Si -1.861 3.369 17.266", "Si 1.999 3.367 17.279", "Si 0.066 0.037 17.253", "Si 3.928 0.055 19.646", "Si -1.852 3.374 19.629", "Si 2.012 3.370 19.648", "Si 0.073 0.042 19.610", "Si 0.075 2.260 20.409", "Si -1.854 5.601 20.402", "Si 2.007 5.601 20.416", "Si 3.941 2.273 20.477", "Si 0.084 2.263 22.766", "Si -1.848 5.609 22.756", "Si 2.014 5.605 22.774", "Si 3.960 2.284 22.867", "Si 2.003 1.152 23.558", "Si 5.902 1.133 23.626", "Si 3.937 4.542 23.623", "Si 0.077 4.494 23.524", "Si 2.008 1.157 25.910", "Si 5.931 1.118 26.010", "Si 3.942 4.578 26.009", "Si 0.066 4.490 25.867", "Si 3.940 0.040 26.655", "Si -1.854 3.368 26.657", "Si 2.004 3.396 26.618", "Si 0.176 0.104 26.993", "Si 3.762 0.013 28.984", "Si -1.844 3.373 28.983", "Ge 1.883 3.261 28.981", "N 0.382 0.222 28.809", "Si 0.044 1.873 29.601", "Si -2.178 5.778 29.563", "Ge 1.718 5.474 29.872", "Ge 3.914 2.240 29.754", "Si -0.076 2.043 32.004", "Ge -2.120 5.578 31.993", "Si 1.837 5.502 32.221", "Ge 3.828 2.208 32.177", "Ge 1.852 1.094 33.003", "Si 5.729 1.042 32.969", "Si 3.754 4.425 33.002", "Ge -0.159 4.330 32.758", "Si 1.880 1.085 35.393", "Ge 5.688 1.056 35.361", "Si 3.759 4.404 35.364", "Ge -0.102 4.390 35.276", "Si 3.761 -0.062 36.177", "Ge -2.030 3.300 36.228", "Si 1.845 3.300 36.140", "Ge -0.043 -0.046 36.199", "Si 3.766 -0.064 38.559", "Si -1.973 3.306 38.626", "Ge 1.822 3.300 38.552", "Ge -0.041 -0.022 38.630", "Si -0.081 2.203 39.452", "Si -1.965 5.508 39.419", "Ge 1.838 5.535 39.456", "Ge 3.789 2.168 39.386", "Si -0.072 2.185 41.825", "Ge -1.998 5.516 41.820", "Si 1.889 5.536 41.858", "Ge 3.807 2.201 41.835", "Ge 1.848 1.094 42.696", "Si 5.738 1.074 42.646", "Si 3.780 4.423 42.680", "Ge -0.033 4.405 42.664", "Si 1.902 1.098 45.099", "Ge 5.709 1.081 45.053", "Si 3.789 4.409 45.057", "Ge -0.022 4.434 45.102", "Si 3.792 -0.009 45.930", "Ge -1.990 3.324 45.938", "Si 1.907 3.300 45.895", "Ge -0.024 -0.036 45.894", "Si 3.801 -0.025 48.304", "Si -1.936 3.327 48.343", "Ge 1.877 3.307 48.298", "Ge -0.010 -0.006 48.336", "Si -0.044 2.219 49.166", "Si -1.931 5.531 49.139", "Ge 1.873 5.553 49.175", "Ge 3.841 2.195 49.147", "Si -0.034 2.204 51.540", "Ge -1.960 5.538 51.546", "Si 1.926 5.556 51.577", "Ge 3.852 2.223 51.588", "Ge 1.882 1.116 52.425", "Si 5.786 1.090 52.374", "Si 3.815 4.451 52.408", "Ge 0.007 4.422 52.389", "Si 1.935 1.120 54.830", "Ge 5.759 1.095 54.776", "Si 3.822 4.438 54.779", "Ge 0.020 4.450 54.832", "Si 3.833 0.015 55.636", "Ge -1.960 3.344 55.644", "Si 1.954 3.321 55.641", "Ge 0.018 -0.019 55.650"]}, "notes_on_the_results": {"warnings": ["At the interface r²SCAN puts N 0.18 eV lower as an interstitial, so the main values aren't those of its lowest site.", "Inside Si₀.₅Ge₀.₅, r²SCAN puts N 0.55 eV lower as an interstitial, so the main value from there isn't counted from its lowest site.", "In r²SCAN N lies lower inside Si₀.₅Ge₀.₅ than on any site that was found at the interface."]}, "run_times": ["r²SCAN relaxation in our DFT code, 59 runs (144 to 145 atoms): 94 to 1,053 s each on 16 vCPUs (AMD EPYC, Intel Xeon).", "search of the dopant's sites with the learned potential PET-MAD (144 atoms): 422 s on 16 vCPUs (Intel Xeon).", "r²SCAN single point in our DFT code, 28 runs (2 to 145 atoms): 4 to 333 s each on 16 vCPUs (AMD EPYC).", "r²SCAN single point in our DFT code, 7 runs (144 to 145 atoms): 152 to 352 s each on 32 vCPUs (AMD EPYC).", "r²SCAN single point in our DFT code, 9 runs (144 to 145 atoms): 373 to 1,297 s each on 60 vCPUs (AMD EPYC, Intel Xeon).", "run in our DFT code that needed a larger machine, 7 runs (144 atoms): 485 to 1,013 s each on 60 vCPUs (AMD EPYC, Intel Xeon).", "HSE06 single point in our DFT code, 6 runs (144 to 145 atoms): 109 to 153 s each on 32 vCPUs (AMD EPYC).", "HSE06 single point in our DFT code, 5 runs (144 to 145 atoms): 431 to 758 s each on 60 vCPUs (AMD EPYC, Intel Xeon).", "HSE06 single point in our DFT code, 3 runs (2 to 144 atoms): 7 to 98 s each on 16 vCPUs (AMD EPYC).", "r²SCAN band edges of a bulk crystal in our DFT code, 4 runs (2 to 8 atoms): 4 to 33 s each on 16 vCPUs (AMD EPYC).", "HSE06 band edges of a bulk crystal in our DFT code, 2 runs (2 to 8 atoms): 6 to 48 s each on 16 vCPUs (AMD EPYC)."]}